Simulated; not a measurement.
{"formula": "Ta2V3Mo", "space_group": "R-3m", "property": "electric field gradients and quadrupole couplings", "method": {"name": "r²SCAN", "program": "dft", "known_error": "In our tests on 74 crystals, 83 quadrupole couplings of various elements lay typically 10% from the measured ones, and within 25% four times in five, though small ones can be far off."}, "notes": ["The gradients are for atoms at rest. Vzz is the tensor's principal value of largest size. A coupling is the size of eQVzz/h, for the isotope's tabulated quadrupole moment Q (Stone, IAEA, INDC(NDS)-0833, 2021).", "Spin–orbit coupling is left out, which can move the gradients at and beside Ta. In our tests it moved some heavy elements' by next to nothing, and Bi's in Bi₂Se₃ by over half."], "caution": "Some of these results are doubtful; see the notes after them.", "structure": {"cell": {"a": 5.098, "c": 12.331}, "sites": [["Ta", "6c", 0, 0, 0.3756], ["V", "9d", 0.5, 0, 0.5], ["Mo", "3a", 0, 0, 0]], "relaxed_in": "r²SCAN", "starting_structure": "a calculated one from the Alexandria database"}, "values": {"sites": {"Ta": {"Vzz_1e21_V_per_m2": -2.07, "asymmetry": 0.0, "isotope": "181Ta", "quadrupole_coupling_size_MHz": 159, "highest_NQR_line_MHz": 34.0}, "V": {"Vzz_1e21_V_per_m2": 1.82, "asymmetry": 0.43, "Vzz_axis": "at 26° to its shortest bond (to Mo)", "isotope": "51V", "quadrupole_coupling_size_MHz": 2.29, "highest_NQR_line_MHz": 0.482}, "Mo": {"Vzz_1e21_V_per_m2": 15.9, "asymmetry": 0.0, "isotope": "95Mo", "quadrupole_coupling_size_MHz": 8.44, "highest_NQR_line_MHz": 2.53}}}, "ground_state": {"method": "r²SCAN", "program": "dft", "energy_above_hull_meV_per_atom": 0, "magnetic_order": "none"}, "notes_on_the_results": {"notes": ["By Löwdin's projections, V's d orbitals hold 3.98 electrons, and dxy + dx²−y² − (dxz + dyz)/2 − dz² is −0.15, with z along the axis of Vzz. These counts move charge from anions to cations, so they compare only between sites with like neighbours, and to about 0.03 electron. A positive imbalance makes Vzz more positive, but uneven p orbitals, which aren't counted, often outweigh it.", "At Ta and Mo, a coarser mesh of k-points may change the gradient by up to a quarter, or by 0.04 × 10²¹ V/m² where it is small."]}, "run_times": {"this_property": ["r²SCAN single point with electric field gradients (6 atoms, 16×16×16 k-mesh): 12 s on 16 vCPUs (AMD EPYC).", "r²SCAN single point with electric field gradients (6 atoms, 13×13×13 k-mesh): 20 s on 4 vCPUs (AMD EPYC).", "r²SCAN single point (6 atoms, 1,024 k-points): 13 s on 4 vCPUs (AMD EPYC).", "Together these used 5.4 vCPU-minutes."]}}